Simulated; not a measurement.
{"formula": "Sr2PtO4", "space_group": "I4_1/acd", "property": "large polarons", "method": {"name": "r²SCAN, by Fröhlich's model and Feynman's solution of it, from the band masses, the Born charges and the vibrations at Γ", "program": "dft", "known_error": "In our tests on six simple semiconductors and halides, the electrons' coupling lay within 20% of the value that follows from measurements in five (listed by Devreese, arXiv:cond-mat/0004497) and was half of it in CuCl (whose measured phonon we took from memory), and holes, edges of d or f bands and compounds of Pb, Bi or Po weren't tested."}, "notes": ["Spin–orbit coupling is left out. Where an edge is made of the levels of Pt, other than s levels, it can change that carrier's mass severalfold, and the other values change with the mass.", "Masses are in electron masses, at the polar phonons' energy from each band edge, and α is the Fröhlich coupling. The model leaves out short-range forces, which can trap a carrier whatever its α.", "Here k is in the reciprocal vectors of the cell that is given."], "caution": "Some of these results are doubtful; see the notes after them.", "structure": {"origin_choice": 2, "cell": {"a": 5.494, "c": 26.05}, "sites": [["Sr", "16d", 0, 0.25, 0.0499], ["Pt", "8a", 0, 0.25, 0.375], ["O", "16d", 0, 0.25, 0.2955], ["O", "16f", 0.1855, 0.4355, 0.125]], "relaxed_in": "r²SCAN", "starting_structure": "a calculated one from the Alexandria database"}, "values": {"electron_frohlich_coupling": null, "electron_polaron_binding_meV": null, "electron_polaron_mass_m_e": null, "hole_frohlich_coupling": null, "hole_polaron_binding_meV": null, "hole_polaron_mass_m_e": null, "mean_longitudinal_polar_phonon_meV": null}, "ground_state": {"method": "r²SCAN", "program": "dft", "energy_above_hull_meV_per_atom": 12, "magnetic_order": "none"}, "notes_on_the_results": {"notes": ["A vibration at Γ is too near zero to tell whether the crystal would distort. It lies at 16i cm⁻¹, and its kinetic energy is 81% Sr and 19% O.", "ε∞ is 6.44. What follows is for the undistorted crystal, and leaves out any vibration that stays imaginary with the long wave's own field. By the others, 1/ε∞ − 1/ε₀, as a mean over directions, is 0.0906. The longitudinal polar modes that screen most lie between 15 and 86 meV. One mean stands for them only roughly. Of all this, only ε∞ counts as a value.", "Electrons, at the zone-boundary point k = (0, 0, 1): the conductivity mass is 1.8, and α uses ⟨√m⟩² = 3.1, over 2 bands. Summed over the polar modes, α is 3.07, and with a mean phonon of 43 meV the length √(ħ/2mω) is 5.3 Å. The polaron is bound by 138 meV, and its mass is 3.4. The bands' mixing, which is left out, would make the polaron heavier. By direction and band, the masses run from about 1.8 to 22 or more, so one mass stands for them only roughly. So heavy a carrier, with so short a length, may really be a small polaron, which this model doesn't describe. None of these numbers for the electrons counts as a value, since the crystal may distort, and since their band is so far from a parabola that the fitted conductivity mass may be far too light.", "Holes, at Γ: their bands are flat in some direction, so they have no mass, and the model doesn't apply.", "With so narrow a calculated gap, ε∞ and a light band's mass can be far off, and the polarons' values with them.", "The remaining notes are on the crystal's structure and ground state.", "In our tests on compounds of Rh, Ir, Pd, Pt or Au with oxygen or a halogen, so narrow a gap in r²SCAN was typically 45 to 65% narrower than HSE06's, which may itself be too wide."]}, "run_times": {"this_property": ["r²SCAN DFPT Γ-point phonons, permittivity and Born charges with their ground state (28 atoms, 64 k-points, further k-points of its own for the field's response): 4.5 min on 16 vCPUs (Intel Xeon).", "r²SCAN DFPT Γ-point phonons with their ground state (28 atoms, 243 k-points): 9.8 min on 16 vCPUs (Intel Xeon).", "r²SCAN single point with band energies, 2 runs (28 atoms, 64 k-points, bands at 49 k-points): 23 to 24 s each on 16 vCPUs (Intel Xeon).", "Together these used 4.0 vCPU-hours."]}}